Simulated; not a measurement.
{"formula": "VCoP2", "space_group": "Pmc2_1", "property": "orbital make-up of the electronic states", "method": {"name": "r²SCAN, with Löwdin's projections of the states", "program": "our DFT code", "known_error": "In our tests on 61 crystals, our DFT code and VASP agreed within 0.05 eV on a centre and 1 point on a share nine times in ten, but another choice of orbitals often changes a share by 10 to 60% of itself, and typically moves a centre by 0.1 eV, or by 0.3 for an early metal's d and 0.7 for a metal's p."}, "notes": ["Our DFT code projects the states on free atoms' orbitals, made orthogonal by Löwdin's method, and our own script averages over energy, so counts and shares are approximate.", "A shell's centre is the mean energy of the middle 80% of its filled states, over all its element's atoms, and its marks are the means around their 10% and 90% points. Its count includes its share of the bonds, so a formally empty shell has one too.", "Energies are from the Fermi level, and states are counted down to −12 eV, or −17 for V 3d and P 3p. A shell may have gaps between its marks, so its centre is a mean and needn't be a level. Weight in a distant band can pull a mark far out, and the centre too.", "Densities of states are of both spins, and are converged to about 5%, except beside narrow peaks and in dips. Those at the Fermi level are averaged over about 0.1 eV, so beside a steep edge they take in its tail.", "The rest of the states lies in shells that aren't named, such as most elements' outer s, or in no orbital, as between the atoms. Most metals' empty p shells aren't projected on, so their neighbours' counts and shares take in part of that weight.", "The remaining notes are on the crystal's structure and ground state.", "r²SCAN puts the magnetic metals Cr, Fe and Co too low in energy beside many of their compounds, so one that has been made can seem unstable, most of all where that element is among its competing phases."], "caution": "The crystal's structure or ground state is in some doubt; see the notes after the results.", "structure": {"cell": {"a": 3.231, "b": 5.889, "c": 5.191}, "sites": [["V", "2a", 0, 0.0413, 0], ["Co", "2b", 0.5, 0.4461, 0.0048], ["P", "2a", 0, 0.3394, 0.3096], ["P", "2b", 0.5, 0.1952, 0.6898]], "relaxed_in": "r²SCAN", "starting_structure": "a guess, made by putting other elements into another crystal's structure, and relaxing or resizing it with learned potentials"}, "values": {"filled_shells": {"V 3d": {"electrons_per_atom": 4.1, "centre_eV": -2.35, "lower_mark_eV": -6.3, "upper_mark_eV": -0.5}, "Co 3d": {"electrons_per_atom": 8.0, "centre_eV": -2.38, "lower_mark_eV": -4.9, "upper_mark_eV": -0.8}, "P 3p": {"electrons_per_atom": 3.6, "centre_eV": -4.72, "lower_mark_eV": -7.9, "upper_mark_eV": -2.1}}, "states_at_the_fermi_level_per_eV_per_atom": 0.3, "mean_states_per_eV_per_atom_in_ranges_from_the_fermi_level": {"−1.5 to 0 eV": 0.69, "−0.3 to 0 eV": 0.37, "0 to 0.3 eV": 0.51, "0 to 1.5 eV": 0.62}, "shares_at_the_fermi_level_percent": {"V 3d": 50, "Co 3d": 31, "P 3p": 12, "the rest": 7}, "states_at_the_fermi_level_per_eV_per_atom_of_its_element": {"V 3d": 0.61, "Co 3d": 0.38, "P 3p": 0.075}}, "ground_state": {"method": "r²SCAN", "program": "our DFT code", "energy_above_hull_meV_per_atom": 82, "magnetic_order": "antiferromagnetic", "kind_of_order_is_decided_in_this_method": false}, "notes_on_the_results": {"notes": ["Within 1.5 eV of the Fermi level the density of states, per eV and atom and averaged over about 0.1 eV, is highest (1.14) at −1.05 eV. It stays above half of that from −1.33 to −0.28 eV. Within 1.5 eV of the Fermi level it is lowest (0.27) at −0.05 eV.", "The remaining notes are on the crystal's structure and ground state.", "Another structure of this formula, one built by analogy with a form of MnCoP₂, in space group Pmc2_1, which starts out like the crystal and relaxes to a lower minimum, lies 5 meV per atom below the crystal.", "The magnetic order is undecided, since the lowest states are too close to rank with confidence. DFT often gives a metal weak moments that the real one lacks, so this one's may not be real."]}, "run_times": {"this_property": ["Our DFT code, r²SCAN single point with density of states (8 atoms, 462 k-points, 2,860-point k-mesh for the density of states, spin-polarised): 1.9 min on 16 vCPUs (Intel Xeon)."]}}